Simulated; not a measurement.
{"series": "The ions of NbIₙ, in the gas", "what_changes": "the number of I ligands, n", "about": "These values are gathered from the members' own records, and the series may have further members that aren't given here. A pair of members is compared in the methods that have both. The methods disagree on it if two put it in opposite orders, each by more than any stated margin, and it's otherwise too close to tell if one is within that margin. Signs are counted likewise. A percentage is null where the mean size is within the margin. Agreement between methods doesn't show that they're right.", "quantities": [{"quantity": "the vertical ionisation energy, in eV", "methods_and_checks": ["Single points in PySCF, in a triple-zeta basis with diffuse functions (quadruple zeta for CCSD(T)), on ωB97X-D3(BJ) structures, with a shared spin–orbit shift and, unless the value is vertical, zero-point energy. A member may never have been made. The check that follows covers only the members that are marked as within it. On 24 measured vertical ionisation energies of transition metals' compounds (d⁰ and d¹⁰ halides and oxides, metallocenes and two carbonyls), ωB97M-V is off by a mean of 0.22 eV (2.3%), which passes the limit of 5% that was set beforehand, as do its trends."], "members": [{"member": "NbI", "ωB97M-V": 7.11, "PBE0-D3(BJ)": 7.12, "r²SCAN-D4": 7.11, "B2GP-PLYP-D3(BJ)": 6.98, "CCSD(T)": 7.0}, {"member": "NbI2", "ωB97M-V": 8.03, "PBE0-D3(BJ)": 7.99, "r²SCAN-D4": 8.0, "B2GP-PLYP-D3(BJ)": 7.92, "CCSD(T)": 8.06}, {"member": "NbI3", "note": "ωB97M-V is 0.42 eV from CCSD(T) for this value, so the main value is unsure.", "ωB97M-V": 7.73, "PBE0-D3(BJ)": 7.48, "r²SCAN-D4": 7.28, "B2GP-PLYP-D3(BJ)": 7.16, "CCSD(T)": 7.3}, {"member": "NbI4", "note": "ωB97M-V is 0.49 eV from CCSD(T) for this value, so the main value is unsure.", "ωB97M-V": 7.41, "PBE0-D3(BJ)": 7.1, "r²SCAN-D4": 6.89, "B2GP-PLYP-D3(BJ)": 6.66, "CCSD(T)": 6.92}, {"member": "NbI5", "note": "The spin–orbit shift, which is only rough for a transition metal's ions, is 0.30 eV for this value.", "ωB97M-V": 8.7, "PBE0-D3(BJ)": 8.36, "r²SCAN-D4": 8.19, "B2GP-PLYP-D3(BJ)": 8.46, "CCSD(T)": 8.51}], "agreement": {"margin": 0.05, "all methods": {"on_each_member's_sign": {"agree": 5, "disagree": 0}, "on_each_pair's_order": {"agree": 9, "disagree": 1}}, "PBE0-D3(BJ) against ωB97M-V": {"on_each_member's_sign": {"agree": 5, "disagree": 0}, "on_each_pair's_order": {"agree": 9, "disagree": 0, "too_close_to_tell": 1}, "mean_difference": -0.186, "mean_absolute_difference_as_percent_of_the_mean_size": 2.4, "mean_absolute_difference_in_changes_between_members_as_percent_of_their_mean_size": 25.5}, "r²SCAN-D4 against ωB97M-V": {"on_each_member's_sign": {"agree": 5, "disagree": 0}, "on_each_pair's_order": {"agree": 9, "disagree": 1}, "mean_difference": -0.302, "mean_absolute_difference_as_percent_of_the_mean_size": 3.9, "mean_absolute_difference_in_changes_between_members_as_percent_of_their_mean_size": 40.0}, "B2GP-PLYP-D3(BJ) against ωB97M-V": {"on_each_member's_sign": {"agree": 5, "disagree": 0}, "on_each_pair's_order": {"agree": 9, "disagree": 1}, "mean_difference": -0.36, "mean_absolute_difference_as_percent_of_the_mean_size": 4.6, "mean_absolute_difference_in_changes_between_members_as_percent_of_their_mean_size": 45.3}, "CCSD(T) against ωB97M-V": {"on_each_member's_sign": {"agree": 5, "disagree": 0}, "on_each_pair's_order": {"agree": 9, "disagree": 1}, "mean_difference": -0.238, "mean_absolute_difference_as_percent_of_the_mean_size": 3.2, "mean_absolute_difference_in_changes_between_members_as_percent_of_their_mean_size": 35.8}}}, {"quantity": "the adiabatic ionisation energy, in eV", "methods_and_checks": ["Single points in PySCF, in a triple-zeta basis with diffuse functions (quadruple zeta for CCSD(T)), on ωB97X-D3(BJ) structures, with a shared spin–orbit shift and, unless the value is vertical, zero-point energy. A member may never have been made. Each ion has the lowest form that any start reached. Other isomers weren't searched for, and may lie lower. The check that follows covers only the members that are marked as within it. On 23 measured adiabatic ionisation energies of transition metals' compounds (small oxides, carbonyls, Cp compounds and three monofluorides), ωB97M-V is off by a mean of 0.22 eV (2.9%), which passes the limit of 5% that was set beforehand, as do its trends."], "members": [{"member": "NbI", "ωB97M-V": 7.07, "PBE0-D3(BJ)": 7.09, "r²SCAN-D4": 7.1, "B2GP-PLYP-D3(BJ)": 6.93, "CCSD(T)": 6.96}, {"member": "NbI2", "ωB97M-V": 7.73, "PBE0-D3(BJ)": 7.62, "r²SCAN-D4": 7.55, "B2GP-PLYP-D3(BJ)": 7.5, "CCSD(T)": 7.66}, {"member": "NbI3", "ωB97M-V": 7.66, "PBE0-D3(BJ)": 7.44, "r²SCAN-D4": 7.31, "B2GP-PLYP-D3(BJ)": 7.15, "CCSD(T)": 7.33}, {"member": "NbI4", "note": "ωB97M-V is 0.37 eV from CCSD(T) for this value, so the main value is unsure.", "ωB97M-V": 7.41, "PBE0-D3(BJ)": 7.14, "r²SCAN-D4": 7.0, "B2GP-PLYP-D3(BJ)": 6.75, "CCSD(T)": 7.04}, {"member": "NbI5", "note": "NbI5⁺ has 1 new I–I contact at a bonding distance (3.00 Å). So this value isn't comparable with an intact ion's.", "ωB97M-V": 8.16, "PBE0-D3(BJ)": 8.02, "r²SCAN-D4": 8.01, "B2GP-PLYP-D3(BJ)": 7.99, "CCSD(T)": 8.08}], "agreement": {"margin": 0.05, "all methods": {"on_each_member's_sign": {"agree": 5, "disagree": 0}, "on_each_pair's_order": {"agree": 9, "disagree": 1}}, "PBE0-D3(BJ) against ωB97M-V": {"on_each_member's_sign": {"agree": 5, "disagree": 0}, "on_each_pair's_order": {"agree": 9, "disagree": 0, "too_close_to_tell": 1}, "mean_difference": -0.144, "mean_absolute_difference_as_percent_of_the_mean_size": 2.0, "mean_absolute_difference_in_changes_between_members_as_percent_of_their_mean_size": 27.6}, "r²SCAN-D4 against ωB97M-V": {"on_each_member's_sign": {"agree": 5, "disagree": 0}, "on_each_pair's_order": {"agree": 9, "disagree": 1}, "mean_difference": -0.212, "mean_absolute_difference_as_percent_of_the_mean_size": 2.9, "mean_absolute_difference_in_changes_between_members_as_percent_of_their_mean_size": 43.2}, "B2GP-PLYP-D3(BJ) against ωB97M-V": {"on_each_member's_sign": {"agree": 5, "disagree": 0}, "on_each_pair's_order": {"agree": 9, "disagree": 1}, "mean_difference": -0.342, "mean_absolute_difference_as_percent_of_the_mean_size": 4.5, "mean_absolute_difference_in_changes_between_members_as_percent_of_their_mean_size": 55.2}, "CCSD(T) against ωB97M-V": {"on_each_member's_sign": {"agree": 5, "disagree": 0}, "on_each_pair's_order": {"agree": 10, "disagree": 0}, "mean_difference": -0.192, "mean_absolute_difference_as_percent_of_the_mean_size": 2.5, "mean_absolute_difference_in_changes_between_members_as_percent_of_their_mean_size": 34.0}}}, {"quantity": "the adiabatic electron affinity, in eV", "methods_and_checks": ["Single points in PySCF, in a triple-zeta basis with diffuse functions (quadruple zeta for CCSD(T)), on ωB97X-D3(BJ) structures, with a shared spin–orbit shift and, unless the value is vertical, zero-point energy. A member may never have been made. Each ion has the lowest form that any start reached. Other isomers weren't searched for, and may lie lower. The check that follows covers only the members that are marked as within it. On 36 measured adiabatic electron affinities of transition metals' compounds (mostly oxides and carbonyls, with only two halides), ωB97M-V is off by a mean of 0.20 eV (9.8%), which passes the limit of 12% that was set beforehand, as do its trends."], "members": [{"member": "NbI", "note": "The quartet of NbI⁻ lies too close to its sextet to be sure of its spin.", "ωB97M-V": 1.26, "PBE0-D3(BJ)": 1.34, "r²SCAN-D4": 1.38, "B2GP-PLYP-D3(BJ)": 1.18, "CCSD(T)": 1.3}, {"member": "NbI2", "ωB97M-V": 2.04, "PBE0-D3(BJ)": 2.02, "r²SCAN-D4": 1.99, "B2GP-PLYP-D3(BJ)": 1.88, "CCSD(T)": 1.94}, {"member": "NbI3", "ωB97M-V": 2.7, "PBE0-D3(BJ)": 2.54, "r²SCAN-D4": 2.45, "B2GP-PLYP-D3(BJ)": 2.38, "CCSD(T)": 2.52}, {"member": "NbI4", "ωB97M-V": 3.21, "PBE0-D3(BJ)": 2.96, "r²SCAN-D4": 2.87, "B2GP-PLYP-D3(BJ)": 2.72, "CCSD(T)": 2.95}, {"member": "NbI5", "note": "ωB97M-V is 0.35 eV from CCSD(T) for this value, so the main value is unsure. In r²SCAN-D4 and CCSD(T) the adiabatic affinity is above the vertical detachment energy, by up to 0.14 eV in electronic energy, which a method's own lowest structures and states couldn't give. These are single points on ωB97X-D3(BJ)'s, so at least one of the two values is poor there.", "ωB97M-V": 3.86, "PBE0-D3(BJ)": 3.48, "r²SCAN-D4": 3.32, "B2GP-PLYP-D3(BJ)": 3.17, "CCSD(T)": 3.51}], "agreement": {"margin": 0.05, "all methods": {"on_each_member's_sign": {"agree": 5, "disagree": 0}, "on_each_pair's_order": {"agree": 10, "disagree": 0}}, "PBE0-D3(BJ) against ωB97M-V": {"on_each_member's_sign": {"agree": 5, "disagree": 0}, "on_each_pair's_order": {"agree": 10, "disagree": 0}, "mean_difference": -0.146, "mean_absolute_difference_as_percent_of_the_mean_size": 6.8, "mean_absolute_difference_in_changes_between_members_as_percent_of_their_mean_size": 18.1}, "r²SCAN-D4 against ωB97M-V": {"on_each_member's_sign": {"agree": 5, "disagree": 0}, "on_each_pair's_order": {"agree": 10, "disagree": 0}, "mean_difference": -0.212, "mean_absolute_difference_as_percent_of_the_mean_size": 9.9, "mean_absolute_difference_in_changes_between_members_as_percent_of_their_mean_size": 25.3}, "B2GP-PLYP-D3(BJ) against ωB97M-V": {"on_each_member's_sign": {"agree": 5, "disagree": 0}, "on_each_pair's_order": {"agree": 10, "disagree": 0}, "mean_difference": -0.348, "mean_absolute_difference_as_percent_of_the_mean_size": 13.3, "mean_absolute_difference_in_changes_between_members_as_percent_of_their_mean_size": 24.3}, "CCSD(T) against ωB97M-V": {"on_each_member's_sign": {"agree": 5, "disagree": 0}, "on_each_pair's_order": {"agree": 10, "disagree": 0}, "mean_difference": -0.17, "mean_absolute_difference_as_percent_of_the_mean_size": 7.1, "mean_absolute_difference_in_changes_between_members_as_percent_of_their_mean_size": 14.8}}}, {"quantity": "the peak of the total cross section for ionisation by electrons, in Å²", "methods_and_checks": ["The binary-encounter-Bethe (BEB) model, on PySCF's Hartree–Fock orbitals with its threshold moved to DFT's ionisation energy, or on G₀W₀'s levels from ωB97X-D3(BJ). Both have core potentials beyond Ne. On 1 measured peak cross section of a transition metal's compound, BEB on Hartree–Fock's levels is off by 0.30 Å² (2.0%), but that is too few to judge."], "members": [{"member": "NbI", "BEB on Hartree–Fock's levels": 12.1, "BEB on G₀W₀'s levels": 13.5}, {"member": "NbI2", "BEB on Hartree–Fock's levels": 15.3, "BEB on G₀W₀'s levels": 17.0}, {"member": "NbI3", "BEB on Hartree–Fock's levels": 19.5, "BEB on G₀W₀'s levels": 22.0}, {"member": "NbI4", "BEB on Hartree–Fock's levels": 24.1, "BEB on G₀W₀'s levels": 27.5}, {"member": "NbI5", "BEB on Hartree–Fock's levels": 29.8, "BEB on G₀W₀'s levels": 33.9}], "agreement": {"BEB on G₀W₀'s levels against BEB on Hartree–Fock's levels": {"on_each_member's_sign": {"agree": 5, "disagree": 0}, "on_each_pair's_order": {"agree": 10, "disagree": 0}, "mean_difference": 2.62, "mean_absolute_difference_as_percent_of_the_mean_size": 13.0, "mean_absolute_difference_in_changes_between_members_as_percent_of_their_mean_size": 16.1}}}, {"quantity": "the mean static electronic polarisability, in Å³", "methods_and_checks": ["ωB97M-V without its VV10 term, in PySCF, with all electrons in x2c-TZVPPall and diffuse functions. The polarisability is the electronic part alone, from the dipole in small static fields. The check that follows covers only the members that are marked as within it. On 16 measured polarisabilities (of hydrides, halides, three metallocenes and OsO4), ωB97M-V is off by a mean of 0.31 Å³ (3.6%), which passes the limit of 6% that was set beforehand, as do its trends."], "members": [{"member": "NbI", "ωB97M-V": 16.4}, {"member": "NbI2", "ωB97M-V": 17.7}, {"member": "NbI3", "ωB97M-V": 25.5}, {"member": "NbI4", "ωB97M-V": 28.7}, {"member": "NbI5", "ωB97M-V": 35.2}]}]}